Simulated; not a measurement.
{"formula": "CuV3(PO4)6", "space_group": "R3", "property": "refractive index and optical absorption", "method": {"name": "r²SCAN by independent particles, moved to HSE06's gap, without excitons, local fields, phonons or spin–orbit coupling", "program": "dft", "known_error": "We have no test on magnets, and in our tests on 54 other crystals with direct gaps over 1.2 eV, it missed the refractive index measured below the gap by 3% on average."}, "notes": ["In a magnet one shift for all transitions is crude, and those within an ion's own shell, which colour many such crystals, are missing.", "The onsets share the error of HSE06's gap. In our tests on nine magnetic oxides of copper, HSE06's gap was always wider than the measured one, by 1.4 eV on average.", "The remaining notes are on the crystal's structure and ground state.", "r²SCAN can choose the wrong magnetic order, or give one to a crystal that really has none."], "caution": "The crystal's structure or ground state is in some doubt; see the notes after the results.", "structure": {"cell": {"a": 8.246, "c": 21.459}, "sites": [["Cu", "3a", 0, 0, 0.0019], ["V", "3a", 0, 0, 0.2203], ["V", "3a", 0, 0, 0.4972], ["V", "3a", 0, 0, 0.7148], ["P", "9b", 0.0046, 0.2812, 0.1063], ["P", "9b", 0.0014, 0.7203, 0.6083], ["O", "9b", -0.0107, 0.8127, 0.5477], ["O", "9b", 0.0686, 0.2131, 0.7608], ["O", "9b", -0.0048, 0.8175, 0.2684], ["O", "9b", 0.0812, 0.2224, 0.0527], ["O", "9b", 0.1428, 0.4922, 0.116], ["O", "9b", 0.1924, 0.7333, 0.3296], ["O", "9b", 0.1556, 0.4758, 0.834], ["O", "9b", 0.1952, 0.7503, 0.6149]], "relaxed_in": "r²SCAN", "starting_structure": "a calculated one from the Materials Project"}, "values": {"refractive_index_at_long_wavelengths": 2.24, "electronic_permittivity": 5.0, "refractive_index_at_589_nm": 2.56, "refractive_index_at_589_nm_by_polarisation": {"across c": 2.57, "along c": 2.55}, "birefringence_at_long_wavelengths": 0.029, "birefringence_at_589_nm": 0.019, "abbe_number": null, "onset_of_direct_absorption_at_1_per_μm_eV": 2.55, "onset_above_band_gap_eV": 0.01, "onset_of_direct_absorption_at_10_per_μm_eV": 2.58, "direct_absorption_at_589_nm_per_μm": 0, "efficiency_of_an_ideal_solar_cell_0.5_μm_thick_by_direct_absorption_percent": 11.6}, "ground_state": {"method": "r²SCAN", "program": "dft", "energy_above_hull_meV_per_atom": 41, "magnetic_order": "antiferromagnetic"}, "notes_on_the_results": {"notes": ["Every transition is moved up by 1.21 eV, which makes the least direct gap 2.55 eV, as in HSE06. That is also its band gap, to within 0.02 eV.", "The transition across r²SCAN's least direct gap is weak: its Kane energy 2|p|²/m is 0.02 eV, as a mean over polarisations (0.02 across c and 0.01 along c). No transition at that point up to 3.0 eV higher has a mean Kane energy of 1 eV. But absorption is strong just above that gap, so the transition across the least direct gap doesn't describe the edge.", "Up to 10 eV, the mean ε₂, smoothed by 0.1 eV, has peaks of 8.7 at 3.6 eV, 2.0 at 7.6 eV and 0.87 at 9.4 eV.", "The mean index rises by 0.7912 from 656 to 486 nm, for an Abbe number of 2.0, which doesn't count, since the crystal absorbs at or near those wavelengths.", "Sunlight (AM1.5G) offers 5.8 mA/cm² above the band gap of 2.53 eV, of which a film 500 nm thick on a mirror, with no reflection at its front, absorbs 5.7. With only the radiative loss of a perfect absorber with that gap, a film's efficiency would be 11.6%.", "The remaining notes are on the crystal's structure and ground state.", "Without a U, the gap in r²SCAN of a compound with moments on an open d shell can be several times too narrow."]}, "run_times": {"this_property": ["HSE06 single point with band energies (68 atoms, 4 k-points, bands at 2 k-points, spin-polarised): 85 s on 32 vCPUs (AMD EPYC).", "r²SCAN single point with independent-particle optics (68 atoms, 49 k-points, 449 bands, k·p interpolation between the k-points, spin-polarised): 3.1 min on 16 vCPUs (AMD EPYC).", "r²SCAN single point with independent-particle optics (68 atoms, 49 k-points, 1 k-point for the optics, 114 empty bands, spin-polarised): 1.9 min on 16 vCPUs (AMD EPYC).", "Together these used 2.1 vCPU-hours."]}}